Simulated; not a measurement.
{"material": "amorphous SiO₂/largely crystalline HfO₂ with an oxide layer of 75% Ge and 25% Po", "family": "dipole layers between amorphous silica and largely crystalline hafnia", "design": {"dopant": "Po", "codopant": "Ge", "share": 75}, "added_cations_1e14_per_cm2": {"Ge": 5.44, "Po": 1.81}, "method": "Learned potentials made this structure. NEP89 quenched the two films, and PET-MAD relaxed them, and then, with every mass set to 25 u, melted the middle of the stack at 5000 K, held it at 3200 K for 4.5 ps, cooled it to 1400 K in 9 ps and then to 100 K, and relaxed it. r²SCAN at 500 eV (PAW, Γ point, dipole correction) then relaxed it for up to 12 steps, towards 0.12 eV/Å. Atoms tagged 0 stayed where the potentials put them, and those tagged 2 moved as one body. The undoped stacks' and crystalline oxides' values were calculated beforehand in the DFT code, with the same PAW files. A threshold shift is the vacuum step of a blank, which is the same stack with a layer of HfO₂, less this stack's.", "check_against_measurements": "This method missed its check: for six elements, differences between mean shifts were 0.32 V off, where 0.25 was allowed and predicting no change gives 0.44. That supports a large change's direction, and not its size. The other quantities are unchecked. No measured shift was compared for Ge. No measured shift was compared for Po.", "limits": "There is no silicon channel, gate metal or fixed charge, and the layer was put at the interface by hand. The potentials have no explicit long-range electrostatics. PET-MAD's energies favour large dipoles more than r²SCAN's do, so it probably exaggerates differences between layers. The slab's free faces can set its gap. The melt's height is fixed by an assumed volume for each oxide, which the added thickness mostly repeats.", "note": "This is one small glass. Its step scatters from glass to glass by 0.6 to 1.2 V, depending on the layer, so only the mean of many is a prediction. A state's shares are as the DFT code divides it among the atoms, and another division would give other shares.", "zero_of_the_shifts": "The blank only adds HfO₂ to HfO₂, which should shift nothing, yet its vacuum step lies 0.26 ± 0.05 V from that of the stack with no layer, for an unknown cause. So the zero of these shifts is unsure by about that much, and those from the blank were mostly more negative than the measured ones.", "threshold_shift_of_all_cells_V": {"mean": -0.609, "standard_error": 0.074, "cells": 126, "mean_from_the_stack_with_no_layer": -0.348}, "r2SCAN": {"vacuum_step_hafnia_less_silica_eV": -1.203, "slab_gap_eV": 2.544, "highest_filled_state_shares": {"Si": 0.0, "O": 0.95, "Hf": 0.04, "Po": 0.0, "Ge": 0.01}, "lowest_empty_state_shares": {"Si": 0.02, "O": 0.47, "Hf": 0.01, "Po": 0.48, "Ge": 0.02}, "threshold_shift_V": -0.638, "largest_force_left_eV_per_angstrom": 0.114, "dopants": {"Ge": {"effective_coordination_number": 4.19, "oxygen_bond_angstrom": 1.783, "share_of_its_oxygens_on_Si": 0.23, "share_of_its_oxygens_on_Hf": 0.81}, "Po": {"effective_coordination_number": 2.69, "oxygen_bond_angstrom": 2.0, "share_of_its_oxygens_on_Si": 0.2, "share_of_its_oxygens_on_Hf": 0.6}}, "Si_O_Si_bridges": 43, "oxygens_on_one_Si": 10, "O_O_bonds": 0}, "structure_from_the_learned_potentials": {"cell_angstrom": [10.5, 10.5, 29.0], "elements": "Si O O O O Si Si O O O Si O Si O O Si Si O Si Si O O O O O O O Si O O Si O O O O O O O Si O Si Si O O Si O Si O O O O Si O O O O Si O O O Si O O Si O O Si O O Si Si Si O O O O Hf O O Hf Hf O O O O O Hf O O O O O Hf O O O Hf O O O O O O Hf O O Hf Hf Hf O O O O O Hf O O Hf Hf Hf O O Hf O O Hf O O O O Hf Hf O O Hf O Hf O Hf Hf O Hf Hf O O O Po Ge Ge Ge O O O O O O Ge O O O O O O Po Ge Ge O O", "tags": "111110100100100011010101010011010011110010011010100100100001111001011011112111211211121112121122212211112122121221111112222221212122112222122222111111111111111111111111", "positions_angstrom": [[8.491, 0.551, 12.255], [9.72, 5.724, 10.564], [2.863, 8.62, 9.936], [8.321, 9.489, 12.452], [8.468, 4.593, 12.67], [1.683, 9.349, 5.8], [9.191, 6.791, 9.506], [3.358, 4.165, 8.396], [4.925, 0.256, 5.558], [8.395, 7.835, 10.459], [9.61, 0.079, 5.985], [5.833, 0.377, 8.025], [3.348, 1.522, 11.248], [0.012, 7.313, 8.677], [5.95, 8.423, 5.229], [5.747, 9.278, 8.295], [8.188, 2.298, 9.91], [2.265, 2.654, 11.603], [7.364, 8.308, 6.073], [5.621, 0.779, 13.316], [2.105, 6.207, 7.644], [0.544, 4.386, 12.351], [8.967, 1.576, 5.807], [9.301, 0.468, 15.48], [4.511, 8.769, 7.349], [5.461, 8.695, 9.768], [7.072, 8.589, 7.656], [4.584, 9.181, 5.755], [8.423, 0.878, 10.666], [2.704, 0.094, 11.631], [1.116, 0.447, 8.106], [4.718, 1.555, 12.157], [8.209, 4.13, 6.497], [3.106, 8.949, 5.077], [9.475, 7.198, 12.88], [6.231, 5.673, 10.813], [6.761, 2.93, 10.353], [5.415, 9.669, 13.362], [8.014, 2.541, 6.729], [8.266, 6.064, 8.397], [8.25, 7.948, 12.084], [0.682, 6.831, 7.272], [0.907, 7.991, 6.194], [3.282, 4.874, 12.372], [5.378, 8.039, 13.164], [1.533, 2.036, 8.091], [10.499, 0.301, 14.405], [8.243, 2.182, 8.301], [1.753, 4.968, 10.181], [2.145, 10.183, 7.112], [6.48, 2.259, 6.321], [1.844, 9.56, 10.73], [10.131, 0.107, 7.542], [10.202, 5.732, 6.616], [7.166, 1.221, 12.972], [7.892, 6.78, 5.904], [8.597, 5.654, 6.847], [3.987, 2.076, 7.131], [8.492, 9.428, 5.665], [0.873, 8.653, 11.629], [2.006, 4.242, 11.626], [3.896, 6.389, 9.578], [9.377, 3.208, 10.552], [5.31, 1.259, 6.762], [0.48, 10.253, 5.106], [3.639, 1.793, 9.672], [3.064, 2.584, 8.329], [1.06, 10.427, 9.625], [4.371, 7.717, 11.925], [2.675, 5.5, 8.964], [4.199, 7.794, 10.313], [9.665, 4.462, 11.512], [3.568, 6.014, 16.355], [8.314, 0.59, 18.079], [1.875, 9.422, 22.109], [2.047, 8.057, 18.237], [8.733, 2.078, 16.469], [3.956, 2.934, 16.757], [8.873, 9.422, 22.107], [3.578, 4.769, 18.141], [1.684, 1.493, 19.715], [3.625, 9.096, 23.922], [7.778, 8.258, 18.927], [3.603, 0.753, 20.169], [6.676, 7.891, 16.34], [1.87, 1.449, 21.907], [9.072, 6.884, 19.849], [0.102, 2.771, 20.014], [1.315, 5.511, 17.581], [5.374, 4.17, 22.107], [7.131, 2.738, 20.083], [8.875, 4.174, 22.111], [5.443, 1.66, 19.853], [0.161, 2.565, 17.052], [3.623, 1.403, 23.862], [0.123, 6.655, 23.872], [3.625, 0.035, 22.391], [7.341, 5.524, 20.264], [7.124, 6.654, 23.867], [1.875, 4.174, 22.106], [2.11, 3.28, 18.568], [8.675, 5.672, 18.098], [6.754, 2.9, 16.679], [6.929, 4.377, 18.737], [0.126, 3.844, 23.921], [0.323, 7.801, 20.12], [5.374, 7.949, 23.497], [0.123, 0.037, 22.392], [3.54, 9.573, 18.444], [7.122, 3.844, 23.923], [5.556, 5.66, 17.699], [0.123, 9.097, 23.921], [8.872, 1.45, 21.911], [3.031, 5.835, 19.774], [3.223, 5.333, 14.343], [9.924, 7.926, 17.162], [0.09, 0.323, 20.195], [0.09, 4.176, 18.554], [8.906, 1.661, 19.838], [8.873, 7.95, 23.498], [8.875, 6.701, 21.913], [3.625, 6.654, 23.869], [5.373, 2.698, 23.497], [5.371, 1.449, 21.911], [0.123, 1.404, 23.864], [1.986, 2.294, 16.293], [7.122, 9.095, 23.922], [2.278, 0.598, 17.909], [5.372, 6.697, 21.914], [10.367, 5.31, 20.2], [8.874, 2.698, 23.497], [1.873, 7.951, 23.501], [7.196, 0.219, 20.312], [8.714, 3.216, 18.336], [0.124, 5.289, 22.398], [5.375, 9.42, 22.105], [3.625, 5.287, 22.396], [7.124, 1.402, 23.868], [8.332, 6.86, 16.517], [7.124, 5.286, 22.396], [1.872, 6.701, 21.916], [1.874, 2.698, 23.493], [7.125, 0.036, 22.394], [3.624, 3.844, 23.921], [1.779, 6.806, 13.818], [1.342, 1.07, 14.892], [1.216, 7.27, 16.519], [5.079, 7.13, 16.362], [2.05, 7.366, 20.037], [0.585, 7.885, 13.173], [4.774, 7.174, 14.442], [4.242, 8.564, 16.933], [5.54, 10.491, 18.47], [9.917, 6.035, 15.312], [9.906, 0.902, 12.976], [4.947, 3.513, 19.15], [7.21, 9.854, 18.723], [7.459, 5.538, 15.222], [3.342, 8.585, 20.181], [6.858, 7.476, 12.779], [9.076, 3.218, 14.91], [4.99, 4.22, 14.497], [0.389, 9.195, 14.333], [6.167, 4.156, 11.921], [8.862, 4.86, 14.472], [5.323, 2.944, 15.646], [5.258, 1.402, 14.766], [2.127, 3.917, 15.113]]}, "structure_after_r2SCAN": {"cell_angstrom": [10.5, 10.5, 29.0], "elements": "Si O O O O Si Si O O O Si O Si O O Si Si O Si Si O O O O O O O Si O O Si O O O O O O O Si O Si Si O O Si O Si O O O O Si O O O O Si O O O Si O O Si O O Si O O Si Si Si O O O O Hf O O Hf Hf O O O O O Hf O O O O O Hf O O O Hf O O O O O O Hf O O Hf Hf Hf O O O O O Hf O O Hf Hf Hf O O Hf O O Hf O O O O Hf Hf O O Hf O Hf O Hf Hf O Hf Hf O O O Po Ge Ge Ge O O O O O O Ge O O O O O O Po Ge Ge O O", "tags": "111110100100100011010101010011010011110010011010100100100001111001011011112111211211121112121122212211112122121221111112222221212122112222122222111111111111111111111111", "positions_angstrom": [[8.393, 0.697, 12.231], [9.721, 5.857, 10.583], [2.829, 8.688, 9.905], [8.259, 9.629, 12.39], [8.38, 4.727, 12.542], [1.683, 9.349, 5.8], [9.162, 6.858, 9.484], [3.358, 4.165, 8.396], [4.925, 0.256, 5.558], [8.331, 7.922, 10.396], [9.61, 0.079, 5.985], [5.833, 0.377, 8.025], [3.298, 1.596, 11.259], [0.012, 7.313, 8.677], [5.95, 8.423, 5.229], [5.747, 9.278, 8.295], [8.148, 2.419, 9.884], [2.229, 2.735, 11.617], [7.364, 8.308, 6.073], [5.546, 0.937, 13.32], [2.105, 6.207, 7.644], [0.468, 4.446, 12.336], [8.967, 1.576, 5.807], [9.129, 0.759, 15.443], [4.511, 8.769, 7.349], [5.44, 8.712, 9.77], [7.072, 8.589, 7.656], [4.584, 9.181, 5.755], [8.325, 1.012, 10.652], [2.675, 0.156, 11.636], [1.116, 0.447, 8.106], [4.655, 1.698, 12.16], [8.209, 4.13, 6.497], [3.106, 8.949, 5.077], [9.342, 7.36, 12.85], [6.124, 5.834, 10.807], [6.757, 3.136, 10.321], [5.32, 9.834, 13.337], [8.014, 2.541, 6.729], [8.266, 6.064, 8.397], [8.137, 8.094, 12.009], [0.682, 6.831, 7.272], [0.907, 7.991, 6.194], [3.146, 5.043, 12.354], [5.267, 8.215, 13.129], [1.533, 2.036, 8.091], [10.336, 0.544, 14.39], [8.243, 2.182, 8.301], [1.696, 4.966, 10.135], [2.145, 10.183, 7.112], [6.48, 2.259, 6.321], [1.825, 9.627, 10.72], [10.131, 0.107, 7.542], [10.202, 5.732, 6.616], [7.084, 1.36, 12.956], [7.892, 6.78, 5.904], [8.597, 5.654, 6.847], [3.987, 2.076, 7.131], [8.492, 9.428, 5.665], [0.788, 8.759, 11.575], [1.932, 4.316, 11.615], [3.846, 6.421, 9.605], [9.372, 3.322, 10.462], [5.31, 1.259, 6.762], [0.48, 10.253, 5.106], [3.622, 1.823, 9.687], [3.064, 2.584, 8.329], [1.032, 10.491, 9.632], [4.254, 7.843, 11.917], [2.675, 5.5, 8.964], [4.151, 7.843, 10.301], [9.625, 4.552, 11.454], [3.249, 6.414, 16.269], [8.007, 1.038, 17.987], [1.491, 10.0, 21.96], [1.725, 8.546, 18.085], [8.5, 2.4, 16.388], [3.717, 3.049, 16.698], [8.49, 10.0, 21.958], [3.192, 5.26, 18.073], [1.32, 1.96, 19.589], [3.242, 9.674, 23.772], [7.394, 8.797, 18.912], [3.251, 1.257, 20.036], [6.464, 8.228, 16.196], [1.487, 2.027, 21.758], [8.687, 7.396, 19.689], [-0.224, 3.284, 19.899], [1.038, 5.968, 17.506], [4.99, 4.748, 21.958], [6.774, 3.262, 19.92], [8.491, 4.752, 21.962], [5.068, 2.196, 19.698], [-0.121, 2.937, 16.99], [3.24, 1.981, 23.712], [-0.261, 7.233, 23.723], [3.242, 0.612, 22.242], [6.987, 6.045, 20.105], [6.741, 7.232, 23.718], [1.492, 4.751, 21.957], [1.809, 3.724, 18.445], [8.298, 6.169, 17.92], [6.512, 3.251, 16.626], [6.619, 4.867, 18.594], [-0.257, 4.422, 23.771], [-0.051, 8.32, 19.925], [4.99, 8.527, 23.348], [-0.26, 0.614, 22.243], [3.234, 10.026, 18.329], [6.739, 4.422, 23.773], [5.239, 6.116, 17.561], [-0.26, 9.675, 23.771], [8.488, 2.028, 21.761], [2.691, 6.354, 19.673], [3.069, 5.583, 14.308], [9.656, 8.311, 16.898], [-0.294, 0.842, 20.057], [-0.236, 4.652, 18.431], [8.559, 2.196, 19.711], [8.49, 8.528, 23.349], [8.492, 7.279, 21.764], [3.242, 7.231, 23.72], [4.99, 3.276, 23.348], [4.988, 2.027, 21.762], [-0.26, 1.981, 23.714], [1.725, 2.6, 16.252], [6.739, 9.673, 23.772], [1.926, 1.009, 17.808], [4.988, 7.275, 21.764], [9.994, 5.827, 20.032], [8.49, 3.276, 23.347], [1.49, 8.529, 23.352], [6.805, 0.787, 20.174], [8.417, 3.705, 18.192], [-0.259, 5.866, 22.249], [4.991, 9.998, 21.956], [3.241, 5.865, 22.247], [6.741, 1.98, 23.719], [8.125, 7.211, 16.236], [6.741, 5.864, 22.246], [1.489, 7.279, 21.767], [1.491, 3.276, 23.344], [6.742, 0.614, 22.245], [3.24, 4.422, 23.772], [1.629, 7.059, 13.806], [1.179, 1.313, 14.86], [0.995, 7.68, 16.394], [4.848, 7.495, 16.315], [1.673, 7.89, 19.907], [0.43, 8.096, 13.135], [4.633, 7.396, 14.409], [4.019, 8.926, 16.899], [5.192, 11.001, 18.322], [9.783, 6.192, 15.232], [9.795, 1.1, 12.931], [4.595, 4.052, 19.026], [6.842, 10.37, 18.627], [7.279, 5.873, 14.931], [2.97, 9.105, 20.07], [6.737, 7.663, 12.699], [8.806, 3.453, 14.774], [4.78, 4.417, 14.472], [0.213, 9.428, 14.278], [6.13, 4.31, 11.878], [8.713, 5.105, 14.344], [5.084, 3.135, 15.613], [5.198, 1.576, 14.758], [1.924, 4.237, 15.104]]}, "run_times": ["melt and quench of 2 cells with the learned potential PET-MAD, 64 runs (168 atoms): 3,401 to 5,595 s each on 4 vCPUs (AMD EPYC, Intel Xeon).", "r²SCAN relaxation, 128 runs (168 atoms): 415 to 2,333 s each on 16 vCPUs (AMD EPYC, Intel Xeon).", "HSE06 single point, 4 runs (168 atoms): 967 to 1,011 s each on 16 vCPUs (AMD EPYC)."]}